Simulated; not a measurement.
{"formula": "Li5TaO5", "space_group": "C2/m", "property": "relaxed structure and formation energy", "method": {"name": "r²SCAN", "program": "dft", "known_error": "On oxides and halides in our tests, it missed measured formation enthalpies by 0.07 eV per atom and volumes by 1% on average. Its competing phases and elements may have used any of our builds. Put on one zero, their energies agreed within 0.13 meV per atom in nine of ten, but about one magnetic run in fifty ended in another state."}, "notes": ["A learned potential took the relaxation's first steps, and DFT finished it. No distortion of lower symmetry was looked for, except any that an order of spins or orbitals brings, so the crystal may be unstable against one.", "The values with spin–orbit coupling rest on a further run, with no atom moved. All the others leave it out.", "The hull is built from a list of measured and predicted phases of these elements, in the same method. Most of those were relaxed by a learned potential and then loosely by DFT, which in a few left the potential's cell as it was.", "In our tests the cohesive energies of 22 transition metals missed by 0.4 eV per atom on average, and a compound carries its elements' errors in proportion.", "A label such as Li1 counts that element's sites, in the structure's order.", "The formation energy is relative to bcc Li, bcc Ta and O₂ molecules.", "The relaxed crystal is itself among the listed phases, one from the Materials Project.", "In a wide-gap oxide of Ti, V, Nb, Ta, Mo or W, the gap in r²SCAN is typically 0 to 15% below the measured edge of absorption, by our tests."], "caution": "Some of these results are doubtful; see the notes after them.", "values": {"formation_energy_eV_per_atom": -2.526, "energy_above_hull_meV_per_atom": 4, "cohesive_energy_eV_per_atom": 5.26, "band_gap_eV": 4.32, "gap_is_direct": false, "least_direct_gap_eV": 4.42, "density_g_per_cm3": 4.61, "volume_Å3_per_atom": 9.67, "magnetic_order": "none", "formation_energy_with_spin_orbit_eV_per_atom": -2.525, "band_gap_with_spin_orbit_eV": 4.27, "least_direct_gap_with_spin_orbit_eV": 4.33, "dimensions_of_bonding": 3, "is_polar": false, "nearest_neighbours_Å": {"Li–O": 1.93, "Ta–O": 1.98}, "neighbours": {"Li1": "4 O (2 at 1.97 and 2 at 2.11 Å) [LiO₄ square, angles 86 to 94°]", "Li2": "5 O (4 at 1.93 to 2.07 and 1 at 2.39 Å) [LiO₅ square pyramid]", "Li3": "5 O at 1.98 to 2.25 Å [LiO₅ square pyramid]", "Ta": "6 O (4 at 1.98 and 2 at 2.00 Å) [TaO₆ octahedron]", "O1": "2 Ta at 2.00 Å (180° apart) and 4 Li (2 at 2.25 and 2 at 2.39 Å)", "O2": "5 Li at 1.93 to 2.04 Å and 1 Ta at 1.98 Å", "O3": "5 Li at 1.95 to 2.11 Å and 1 Ta at 1.98 Å"}, "shortest_distances_of_other_pairs_Å": {"Li–Li": 2.59, "Li–Ta": 2.84, "Ta–Ta": 3.99}, "lowest_mixture_of_other_formulas": [{"formula": "Li8Ta2O9", "space_group": "P-1", "share_of_atoms": 0.864, "formation_energy_eV_per_atom": -2.616, "structure_is_by_analogy": true}, {"formula": "Li2O", "space_group": "Fm-3m", "share_of_atoms": 0.136, "formation_energy_eV_per_atom": -1.982, "structure_is_from": "the Materials Project"}], "energy_above_that_mixture_meV_per_atom": 4}, "structure": {"cell": {"a": 9.709, "b": 3.993, "c": 5.794, "beta": 108.64}, "sites": [["Li", "2a", 0, 0, 0], ["Li", "4i", 0.2856, 0, 0.1535], ["Li", "4i", 0.3081, 0, 0.6393], ["Ta", "2c", 0, 0, 0.5], ["O", "2d", 0, 0.5, 0.5], ["O", "4i", 0.1459, 0, 0.3265], ["O", "4i", 0.1569, 0, 0.8177]], "relaxed_in": "r²SCAN", "before_relaxation": {"source": "a calculated one from the Materials Project", "space_group": "C2/m", "cell": {"a": 9.675, "b": 3.996, "c": 5.787, "beta": 108.67}, "sites": [["Li", "2a", 0, 0, 0], ["Li", "4i", 0.2862, 0, 0.1545], ["Li", "4i", 0.309, 0, 0.6391], ["Ta", "2c", 0, 0, 0.5], ["O", "2d", 0, 0.5, 0.5], ["O", "4i", 0.1467, 0, 0.3266], ["O", "4i", 0.1574, 0, 0.8188]]}}, "notes_on_the_results": {"notes": ["Through its 4 O, Li1 shares edges with 2 Li and 2 Ta, and corners with 12 Li (Li–O–Li 99 to 180°). Through its 5 O, Li2 shares edges with 6 Li and 2 Ta, and corners with 7 Li (Li–O–Li 100 to 180°) and 2 Ta. Through its 5 O, Li3 shares edges with 5 Li and 3 Ta, and corners with 9 Li (Li–O–Li 99 to 180°). Through its 6 O, Ta shares edges with 12 Li, and corners with 4 Li and 2 Ta (Ta–O–Ta 180°).", "Learned potentials relaxed some other structures of this formula and put them higher, and DFT didn't calculate them, so one may still be lower. The nearest is in space group C2/c, and is estimated to lie about 40 meV per atom higher.", "No moments survive from a start with parallel spins.", "The band gap is indirect, from a point near k = (0, 0.56, 0) to Γ. The least direct gap lies at Γ. Here k is in the reciprocal axes of the conventional cell."]}, "run_times": {"relaxation_and_ground_state": ["r²SCAN single point, 3 runs (11 atoms): from 4 s (50 k-points) to 8 s (392 k-points) on 4 vCPUs (AMD EPYC), summing to 20 s.", "r²SCAN relaxation (11 atoms, 100 k-points, 5 steps): 8 s on 4 vCPUs (AMD EPYC).", "r²SCAN single point with band energies (11 atoms, 100 k-points, bands at 179 k-points): 6 s on 16 vCPUs (AMD EPYC).", "r²SCAN single point with band energies (11 atoms, 100 k-points, bands at 14 k-points): 6 s on 4 vCPUs (AMD EPYC).", "r²SCAN+SOC single point with band energies (11 atoms, 50 k-points, bands at 11 k-points): 10 s on 4 vCPUs (AMD EPYC).", "Together these used 4.5 vCPU-minutes."]}}